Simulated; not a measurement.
{"formula": "C8H6ClNO2", "space_group": "P2_12_12_1", "property": "spin–orbit splittings at the band edges", "method": {"name": "r²SCAN with spin–orbit coupling", "program": "dft", "known_error": "In our tests on 11 semiconductors with no atom heavier than tellurium, r²SCAN's split-off energies were typically 5% under the measured ones (in Carrier and Wei, arXiv:cond-mat/0403409), while its gaps are usually too narrow, and its spin splittings have had only one test against measurement (Sakano et al., arXiv:1205.3005)."}, "notes": ["The bands, and so the gap, were made self-consistent with spin–orbit coupling, with no atom moved.", "Coordinates of k are in the reciprocal axes of the conventional cell.", "The remaining notes are on the crystal's structure and ground state.", "In a crystal of molecules, the gap in r²SCAN+rVV10 was typically 35 to 45% narrower than by G₀W₀ in our tests."], "values": {"r²SCAN_gap_without_the_coupling_eV": 3.43, "r²SCAN_gap_with_the_coupling_eV": 3.43, "valence_top_at": "near k = (0.5, 0.17, 0.17)", "conduction_bottom_at": "zone-boundary point k = (0.5, 0.5, 0)", "valence_spin_splitting_meV": 0, "conduction_spin_splitting_meV": 0}, "structure": {"cell": {"a": 4.426, "b": 7.693, "c": 20.942}, "sites": [["C", "4a", 0.0365, 0.1943, 0.1083], ["C", "4a", 0.0738, 0.8892, 0.1349], ["C", "4a", 0.0519, 0.5523, 0.3545], ["C", "4a", 0.1352, 0.2647, 0.7896], ["C", "4a", 0.1273, 0.9901, 0.5486], ["C", "4a", 0.2039, 0.8863, 0.3207], ["C", "4a", 0.2489, 0.173, 0.0603], ["C", "4a", 0.2157, 0.1294, 0.5863], ["H", "4a", -0.0019, 0.2789, 0.3368], ["H", "4a", -0.0352, 0.0095, 0.5107], ["H", "4a", 0.0119, 0.9219, 0.2901], ["H", "4a", 0.1312, 0.5315, 0.7869], ["H", "4a", 0.1436, 0.0031, 0.8237], ["H", "4a", 0.1838, 0.7156, 0.532], ["O", "4a", 0.0581, 0.7418, 0.7522], ["O", "4a", 0.1012, 0.8514, 0.384], ["N", "4a", 0.2241, 0.4233, 0.8083], ["Cl", "4a", 0.0574, 0.3321, 0.5721]], "relaxed_in": "r²SCAN+rVV10", "starting_structure": "a measured one from the Crystallography Open Database"}, "ground_state": {"method": "r²SCAN+rVV10", "program": "dft", "energy_above_hull_meV_per_atom": 279, "magnetic_order": "none"}, "notes_on_the_results": {"notes": ["Without the coupling, neither edge is a threefold level that lies clear of the other bands, so no split-off energy is given.", "Spins at the valence edge: the band's two branches lie within 1 meV of each other. At the zone-boundary point k = (0.5, 0, 0) the level is fourfold, or nearly, so no one linear coefficient describes it.", "Spins at the conduction edge: the band's two branches lie within 1 meV of each other. At the zone-boundary point k = (0.5, 0.5, 0) the level is fourfold, or nearly, so no one linear coefficient describes it."]}, "run_times": {"this_property": ["r²SCAN single point, 2 runs (72 atoms): 15 s (18 k-points) and 45 s (56 k-points) on 16 vCPUs (Intel Xeon).", "r²SCAN single point with band energies, 2 runs (72 atoms, 18 k-points): 40 s (bands at 26 k-points) and 79 s (bands at 59 k-points) on 16 vCPUs (Intel Xeon).", "r²SCAN+SOC single point with band energies (72 atoms, 18 k-points, with a search for the band edges over many further k-points): 6.3 min on 16 vCPUs (Intel Xeon).", "Together these used 2.5 vCPU-hours."]}}